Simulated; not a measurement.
{"formula": "Sr2BiFeO5", "space_group": "Cmc2_1", "property": "band gap and magnetic moments under pressure", "method": {"name": "r²SCAN+U (U = 2.5 eV on Fe), from cells of slightly less and more volume with the shape and atoms relaxed, at 0 K", "program": "dft", "known_error": "In our tests of r²SCAN on nine mostly stiff crystals without moments, the gap's dE/d ln V was on average 1.0 eV from the measured one and its dE/dP 7 meV per GPa, though a soft crystal's error per GPa can be many times that, and those tests say nothing of a magnet's slopes."}, "notes": ["The slopes leave out spin–orbit coupling, which can change them.", "The remaining notes are on the crystal's structure and ground state.", "In our tests on oxides, the gap in r²SCAN with a U missed measured ones by 0.5 eV on average, and was about as often too wide as too narrow.", "r²SCAN+U can choose the wrong magnetic order, or give one to a crystal that really has none."], "caution": "Some of these results are doubtful; see the notes after them.", "structure": {"cell": {"a": 3.505, "b": 13.879, "c": 11.608}, "sites": [["Sr", "4a", 0, 0.0863, 0], ["Sr", "4a", 0, 0.1598, 0.3062], ["Bi", "4a", 0, 0.1955, 0.5839], ["Fe", "4a", 0, 0.4617, 0.243], ["O", "4a", 0, 0.0051, 0.6862], ["O", "4a", 0, 0.2621, 0.9541], ["O", "4a", 0, 0.3266, 0.2209], ["O", "4a", 0, 0.3377, 0.6413], ["O", "4a", 0, 0.4918, 0.8919]], "relaxed_in": "r²SCAN+U (U = 2.5 eV on Fe)", "starting_structure": "a calculated one from the Alexandria database"}, "values": {"gap_slope_with_pressure_meV_per_GPa": null, "gap_slope_with_log_volume_eV": null, "least_direct_gap_slope_with_log_volume_eV": null, "log_moment_slope_with_log_volume": null, "hydrostatic_bulk_modulus_GPa": null}, "ground_state": {"method": "r²SCAN+U", "program": "dft", "energy_above_hull_meV_per_atom": 78, "band_gap_eV": 2.59, "band_gap_with_spin_orbit_eV": 2.51, "magnetic_order": "antiferromagnetic"}, "notes_on_the_results": {"notes": ["Under pressure the cell has a strain that costs next to nothing, so no slope is given.", "Its elastic constants didn't settle whether the structure is mechanically stable, and these results are for it with its symmetry kept."]}, "run_times": {"this_property": ["r²SCAN+U relaxation in a fixed cell, 5 runs (36 atoms, 90 k-points, spin-polarised): from 95 s (2 steps) to 5.1 min (12 steps) on 16 vCPUs (AMD EPYC), summing to 18 min."]}}